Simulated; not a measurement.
{"formula": "LaY7O12", "space_group": "C2/c", "property": "point defect", "of": {"defect": "interstitial Y"}, "method": {"name": "HSE06 supercell at one k-point, with the atoms held where r²SCAN left them after a search in PBEsol, and corrected for its size", "program": "VASP 6.6.1, with our DFT code for the band gap and the permittivities, and pydefect 0.10.1 for the correction", "known_error": "This sort of defect wasn't checked systematically, but donors' levels deeper than 0.1 eV were 0.3 eV from measured ones on average, and anion vacancies' 0.5 eV."}, "notes": ["Charges from +3 to −3 were calculated, in a supercell of 80 atoms whose images lie 10.7 Å apart. There, at one mean-value k-point, away from Γ, VASP relaxed 22 defect structures with PBEsol, and then, with r²SCAN, the best at each charge that the defect held. A relaxation stops, often at its first step in the second functional, once it is predicted to gain under 4 meV more in the first or 8 meV in the second, and that gain is counted. One that runs out of steps may have up to 50 meV left. The size correction (after Kumagai and Oba) uses a static permittivity of 13.7 to 13.8 by axis.", "Each charge's spin was chosen in PBEsol, at a k-point that splits degenerate levels, so a higher one may be the true one. Only its likeliest places were calculated, so a lower one may have been missed. Only the nearest neighbours are listed, so longer bonds may be left out.", "The remaining notes are on the crystal's structure and ground state.", "The gap in r²SCAN is typically 20 to 30% too narrow, by our tests."], "caution": "Some of these results are doubtful; see the notes after them.", "structure": {"cell": {"a": 15.083, "b": 10.706, "c": 10.697, "beta": 134.75}, "sites": [["La", "4a", 0, 0, 0], ["Y", "4b", 0, 0.5, 0], ["Y", "4e", 0, 0.2235, 0.25], ["Y", "4e", 0, 0.7151, 0.25], ["Y", "8f", 0.2194, 0.2513, 0.721], ["Y", "8f", 0.2463, 0.4982, 0.5269], ["O", "8f", 0.0967, 0.3718, 0.4577], ["O", "8f", 0.1067, 0.1333, 0.7555], ["O", "8f", 0.1278, 0.3584, 0.0296], ["O", "8f", 0.1333, 0.1453, 0.2381], ["O", "8f", 0.1407, 0.404, 0.7699], ["O", "8f", 0.1463, 0.107, 0.5146]], "relaxed_in": "r²SCAN", "starting_structure": "an ordered model of a disordered alloy, made by putting other elements into a structure from the Materials Project or the Crystallography Open Database and relaxing it with the learned potential PET-OMat"}, "values": {"host_band_gap_eV": 5.57, "stable_charges": [3, 2, 1, -1, -2, -3], "further_charges_may_be_stable": true, "transition_levels": [{"charges": "+3/+2", "above_valence_band_eV": 4.22, "below_conduction_band_eV": 1.35}, {"charges": "+2/+1", "above_valence_band_eV": 4.43, "below_conduction_band_eV": 1.14}, {"charges": "+1/-1", "above_valence_band_eV": 4.85, "below_conduction_band_eV": 0.72}, {"charges": "-1/-2", "above_valence_band_eV": 5.08, "below_conduction_band_eV": 0.49}, {"charges": "-2/-3", "above_valence_band_eV": 5.47, "below_conduction_band_eV": 0.1}]}, "ground_state": {"method": "r²SCAN", "program": "our DFT code", "energy_above_hull_meV_per_atom": 13, "magnetic_order": "none"}, "notes_on_the_results": {"notes": ["VASP then ran HSE06 on seven of the defect's structures and on the perfect cell, with the atoms held. Those are the states that were stable in r²SCAN or might become so, and the hybrid hasn't tested any other charge. The valence-band top is the perfect cell's highest level, moved by r²SCAN's step from its k-point to the true top, and the gap of 5.6 eV is HSE06's by our DFT code.", "As the Fermi level rises through the gap, the defect's charge goes from +3 to +2, then +1, then −1, then −2, then −3. (+3/+2) lies 4.22 eV above the valence-band top and 1.35 eV below the conduction-band bottom. (+2/+1) lies 4.43 eV above the valence-band top and 1.14 eV below the conduction-band bottom. (+1/−1) lies 4.85 eV above the valence-band top and 0.72 eV below the conduction-band bottom. It takes more than one electron at once, but there the charge 0 lies 0.06 eV higher, so near that a negative U isn't shown. (−1/−2) lies 5.08 eV above the valence-band top and 0.49 eV below the conduction-band bottom. (−2/−3) lies 5.47 eV above the valence-band top and 0.10 eV below the conduction-band bottom.", "Counting from the valence-band top, the study from r²SCAN's energies, in the same gap, has (+3/+2) at 3.89 eV; (+2/+1) at 4.40 eV; (+1/−1) at 4.79 eV; (−1/−2) at 5.10 eV; (−2/−3) at 5.44 eV.", "At a charge of +3, it has 6 O at 2.20 to 2.25 Å. At a charge of +2, with one unpaired electron and 71% of the atoms' spin on one La and one Y, it has 6 O at 2.24 to 2.47 Å, and one La atom has moved 0.8 Å away from it. At a charge of +1, with two unpaired electrons and 53% of the atoms' spin on one La and two Y, it has 6 O at 2.20 to 2.47 Å, and one La atom has moved 0.8 Å away from it. At a charge of −1, with two unpaired electrons and 54% of the atoms' spin on one La and six Y, it has 6 O at 2.26 to 2.32 Å, and one La atom has moved 0.7 Å away from it. At a charge of −2, with one unpaired electron and 41% of the atoms' spin on three Y, it has 6 O at 2.22 to 2.28 Å.", "Much of the conduction-band bottom lies on La, whose 4f levels r²SCAN misplaces, so the defect's levels are less sure than usual. That near the conduction-band bottom, and at so high a charge, (−2/−3) may not lie in the gap at all, given the error of the correction for the cell's size.", "The charge +2 is stable by only 0.10 eV, which is within this method's error, so it may not be stable at all. HSE06 often makes so wide a gap too narrow, by a few tenths of an eV or, in the widest, by over 2 eV, so levels may lie further from one edge or both than is given, and one just inside the true gap may be missed."]}, "run_times": {"this_property": ["Our DFT code, r²SCAN single point (40 atoms, 24 k-points): 9 s on 16 vCPUs (AMD EPYC).", "Our DFT code, HSE06 single point with band energies (40 atoms, 2×2×2 k-mesh, bands at 3 k-points): 4.6 min on 16 vCPUs (AMD EPYC).", "Our DFT code, r²SCAN single point with band energies (40 atoms, 32 k-points, bands at 4 k-points): 17 s on 16 vCPUs (AMD EPYC).", "Our DFT code, r²SCAN DFPT Γ-point phonons, permittivity and Born charges with their ground state (40 atoms, 24 k-points, further k-points of its own for the field's response): 3.0 min on 16 vCPUs (AMD EPYC).", "pydefect, finite-size charge corrections, 32 runs: 2 to 3 s each on 4 vCPUs, summing to 75 s.", "Its runs, timed or not, include those on the perfect crystal, and the semilocal search for the defect's structures."]}}